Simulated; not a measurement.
{"formula": "LiInHfBr6", "space_group": "P-31c", "property": "electric field gradients and quadrupole couplings", "method": {"name": "r²SCAN+rVV10", "program": "dft", "known_error": "In our tests on 74 crystals, 83 quadrupole couplings of various elements lay typically 10% from the measured ones, and within 25% four times in five, though small ones can be far off."}, "notes": ["The gradients are for atoms at rest. Vzz is the tensor's principal value of largest size. A coupling is the size of eQVzz/h, for the isotope's tabulated quadrupole moment Q (Stone, IAEA, INDC(NDS)-0833, 2021).", "Spin–orbit coupling is left out, which can move the gradients at and beside In and Hf. In our tests it moved some heavy elements' by next to nothing, and Bi's in Bi₂Se₃ by over half.", "The remaining notes are on the crystal's structure and ground state.", "The gap of a halide in r²SCAN+rVV10 is typically 25 to 35% too narrow, by our tests."], "structure": {"cell": {"a": 6.917, "c": 13.691}, "sites": [["Li", "2c", "1/3", "2/3", 0.25], ["In", "2b", 0, 0, 0], ["Hf", "2d", "2/3", "1/3", 0.25], ["Br", "12i", 0.0105, 0.3779, 0.6387]], "relaxed_in": "r²SCAN+rVV10", "starting_structure": "a calculated one from the Alexandria database"}, "values": {"sites": {"Li": {"Vzz_1e21_V_per_m2": 0.0}, "In": {"Vzz_1e21_V_per_m2": -0.9, "asymmetry": 0.0, "isotope": "115In", "quadrupole_coupling_size_MHz": 16.8, "highest_NQR_line_MHz": 2.81}, "Hf": {"Vzz_1e21_V_per_m2": -1.21, "asymmetry": 0.0, "isotope": "177Hf", "quadrupole_coupling_size_MHz": 98.9, "highest_NQR_line_MHz": 21.2}, "Br": {"Vzz_1e21_V_per_m2": 15.0, "asymmetry": 0.4, "Vzz_axis": "towards a neighbouring Hf", "isotope": "79Br", "quadrupole_coupling_size_MHz": 112, "highest_NQR_line_MHz": 57.6}}}, "ground_state": {"method": "r²SCAN+rVV10", "program": "dft", "energy_above_hull_meV_per_atom": 41, "magnetic_order": "none"}, "notes_on_the_results": {"notes": ["By Löwdin's projections, Br's p orbital along the axis of Vzz holds 1.70 electrons, and the two across it 1.85 each on average. These counts move charge from anions to cations, so they compare only between sites with like neighbours, and to about 0.03 electron. In our tests an imbalance of under 0.2 electron followed the gradient poorly.", "At Li, Vzz is under 0.005 in size, and is counted as zero."]}, "run_times": {"this_property": ["r²SCAN+rVV10 single point with electric field gradients (18 atoms, 75 k-points): 7 s on 16 vCPUs (AMD EPYC).", "r²SCAN+rVV10 single point (18 atoms, 75 k-points): 10 s on 16 vCPUs (AMD EPYC).", "Together these used 4.5 vCPU-minutes."]}}